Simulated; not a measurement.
{"formula": "C6H6CuN8O4", "space_group": "P2_1/c", "property": "surface energy and band edges", "of": {"face": "(1 0 -2)", "termination": "half a plane of H, with half a plane of H at 0.81 Å and CH at 1.04 Å beneath it as cut"}, "method": {"name": "r²SCAN+rVV10 on a slab, with HSE06 for the band edges that are marked so", "program": "dft", "known_error": "Magnets with a gap are untested, and on ten faces of other crystals ionisation energies were on average 0.8 eV too low in r²SCAN and 0.4 eV off in HSE06, and up to 1.7 and 1.1 too low."}, "notes": ["The slab was started in the crystal's magnetic order, and no other was tried at the face.", "Layers, chains or molecules can stay where the learned potential left them, with forces under the limit, so the outer atoms' moves are unsure.", "The moments are sizes, for each element's outermost atoms, however deep those lie. Each is within a sphere whose radius is about 0.4 of its atom's shortest bond, so a change in that bond at the face changes the value by that alone.", "The cut isn't flat, but goes round some atoms.", "The cut breaks no bond between nearest neighbours.", "The slab's atoms weren't shaken in DFT, so any distortion that orders the orbitals at the face may have been missed. In our tests with a U on six faces whose ions have a choice of orbitals, shaking lowered two surface energies, by 12 and 23%.", "The slab is bare and stoichiometric. A learned potential (PET-OMat) chose its cut and starting positions, from which r²SCAN+rVV10 relaxed it, with its middle held. A reconstruction may have been missed.", "The remaining notes are on the crystal's structure and ground state.", "Without a U, the gap in r²SCAN+rVV10 of a compound with moments on an open d shell can be several times too narrow.", "r²SCAN+rVV10 can choose the wrong magnetic order, or give one to a crystal that really has none."], "caution": "The crystal's structure or ground state is in some doubt; see the notes after the results.", "structure": {"cell": {"a": 4.682, "b": 11.796, "c": 9.11, "beta": 101.73}, "sites": [["Cu", "2a", 0, 0, 0], ["C", "4e", 0.1835, 0.2188, 0.0435], ["C", "4e", 0.3212, 0.1718, 0.4986], ["C", "4e", 0.3282, 0.6119, 0.7704], ["O", "4e", 0.0827, 0.2154, 0.1582], ["O", "4e", 0.1822, 0.1385, 0.9498], ["N", "4e", 0.2768, 0.0108, 0.6654], ["N", "4e", 0.3237, 0.5303, 0.6709], ["N", "4e", 0.4271, 0.1001, 0.6273], ["N", "4e", 0.4294, 0.5309, 0.2868], ["H", "4e", 0.1612, 0.6752, 0.7738], ["H", "4e", 0.1579, 0.1246, 0.4194], ["H", "4e", 0.5019, 0.1917, 0.4443]], "relaxed_in": "r²SCAN+rVV10", "starting_structure": "a measured one from the Crystallography Open Database", "slab": {"atoms": 250, "thickness_A": 17.9, "surface_cell": {"a": 11.66, "b": 11.8, "gamma": 90.0}}}, "values": {"surface_energy_J_per_m2": 0.19, "cleavage_energy_meV_per_A2": 24.3, "ionisation_energy_eV": 5.86, "electron_affinity_eV": 3.96, "ionisation_energy_hse06_eV": 7.03, "electron_affinity_hse06_eV": 2.8, "gap_at_face_eV": 1.9, "tensile_surface_stress_averaged_over_directions_N_per_m": 0.1, "outer_atoms_move_out_from_slab_middle_A": {"H": -0.03}, "moment_within_spheres_of_topmost_atoms_μB": {"Cu": 0.66}, "their_moment_within_spheres_in_the_crystal_μB": {"Cu": 0.66}}, "ground_state": {"method": "r²SCAN+rVV10", "program": "dft", "energy_above_hull_meV_per_atom": 303, "magnetic_order": "ferromagnetic", "kind_of_order_is_decided_in_this_method": false}, "notes_on_the_results": {"notes": ["The remaining notes are on the crystal's structure and ground state.", "Its volume ends 6% smaller than in the measured structure from which it began. The calculation leaves out thermal and zero-point expansion.", "The magnetic order is undecided, since the lowest states are too close to rank with confidence."]}, "run_times": {"this_property": ["The learned potential PET-OMat, first guess at the structure, which DFT may not use (50 atoms): 17 s on 4 vCPUs (Intel Xeon).", "The learned potential PET-OMat, screening and relaxations of candidate slabs, 6 runs: from 9 s (at most 96 atoms) to 30 min (at most 200 atoms, 13 faces) on 16 vCPUs, summing to 52 min.", "r²SCAN+rVV10 relaxation in a fixed cell, 8 runs (spin-polarised, cell with vacuum): from 2.8 min (100 atoms, 8 k-points, 13 steps) to 9.7 min (150 atoms, 4 k-points, 18 steps) on 16 vCPUs, summing to 51 min.", "r²SCAN+rVV10 single point, 16 runs (spin-polarised): from 14 s (50 atoms, 28 k-points) to 4.3 min (250 atoms, 9 k-points, cell with vacuum) on 16 vCPUs (AMD EPYC), summing to 24 min.", "r²SCAN+rVV10 single point with band energies, 5 runs (spin-polarised): from 10 s (50 atoms, 20 k-points, bands at 1 k-point) to 8.7 min (250 atoms, 6 k-points, bands at 12 k-points, cell with vacuum) on 16 vCPUs (AMD EPYC), summing to 26 min.", "HSE06 single point with band energies (50 atoms, 20 k-points, bands at 2 k-points, spin-polarised): 65 s on 16 vCPUs (AMD EPYC).", "HSE06 single point, 4 runs (spin-polarised, cell with vacuum): from 8.3 min (100 atoms, 8 k-points) to 19 min (150 atoms, 4 k-points) on 16 vCPUs, summing to 48 min.", "Together these used 54 vCPU-hours.", "These runs were for 4 cuts of its faces together."]}}